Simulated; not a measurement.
{"material": "amorphous SiO₂/largely crystalline HfO₂ with an oxide layer of 75% Lu and 25% Ti", "family": "dipole layers between amorphous silica and largely crystalline hafnia", "design": {"dopant": "Lu", "codopant": "Ti", "share": 25}, "added_cations_1e14_per_cm2": {"Lu": 5.44, "Ti": 1.81}, "method": "Learned potentials made this structure. NEP89 quenched the two films, and PET-MAD relaxed them, and then, with every mass set to 25 u, melted the middle of the stack at 5000 K, held it at 3200 K for 4.5 ps, cooled it to 1400 K in 9 ps and then to 100 K, and relaxed it. r²SCAN at 500 eV (PAW, Γ point, dipole correction) then relaxed it for up to 12 steps, towards 0.12 eV/Å. Atoms tagged 0 stayed where the potentials put them, and those tagged 2 moved as one body. The undoped stacks' and crystalline oxides' values were calculated beforehand in the DFT code, with the same PAW files. A threshold shift is the vacuum step of a blank, which is the same stack with a layer of HfO₂, less this stack's.", "check_against_measurements": "This method missed its check: for six elements, differences between mean shifts were 0.32 V off, where 0.25 was allowed and predicting no change gives 0.44. That supports a large change's direction, and not its size. The other quantities are unchecked. No measured shift was compared for Lu. Measured with Ti alone, in other stacks: about +0.25 V for 1 nm of its oxide (Maeng et al., Applied Physics Letters 96, 082905, 2010).", "limits": "There is no silicon channel, gate metal or fixed charge, and the layer was put at the interface by hand. The potentials have no explicit long-range electrostatics. PET-MAD's energies favour large dipoles more than r²SCAN's do, so it probably exaggerates differences between layers. The slab's free faces can set its gap. The melt's height is fixed by an assumed volume for each oxide, which the added thickness mostly repeats.", "note": "This is one small glass. Its step scatters from glass to glass by 0.6 to 1.2 V, depending on the layer, so only the mean of many is a prediction. A state's shares are as the DFT code divides it among the atoms, and another division would give other shares.", "zero_of_the_shifts": "The blank only adds HfO₂ to HfO₂, which should shift nothing, yet its vacuum step lies 0.26 ± 0.05 V from that of the stack with no layer, for an unknown cause. So the zero of these shifts is unsure by about that much, and those from the blank were mostly more negative than the measured ones. This layer's mean shift is negative from the blank and positive from the stack with no layer, so the calculation doesn't show which way it moves a threshold.", "threshold_shift_of_all_cells_V": {"mean": -0.221, "standard_error": 0.071, "cells": 128, "mean_from_the_stack_with_no_layer": 0.044}, "r2SCAN": {"vacuum_step_hafnia_less_silica_eV": -1.326, "slab_gap_eV": 3.541, "highest_filled_state_shares": {"O": 0.88, "Si": 0.02, "Hf": 0.0, "Ti": 0.0, "Lu": 0.09}, "lowest_empty_state_shares": {"O": 0.2, "Si": 0.0, "Hf": 0.05, "Ti": 0.75, "Lu": 0.0}, "threshold_shift_V": -0.618, "largest_force_left_eV_per_angstrom": 0.07, "dopants": {"Lu": {"effective_coordination_number": 5.0, "oxygen_bond_angstrom": 2.17, "share_of_its_oxygens_on_Si": 0.56, "share_of_its_oxygens_on_Hf": 0.59}, "Ti": {"effective_coordination_number": 5.32, "oxygen_bond_angstrom": 1.945, "share_of_its_oxygens_on_Si": 0.08, "share_of_its_oxygens_on_Hf": 1.0}}, "Si_O_Si_bridges": 40, "oxygens_on_one_Si": 16, "O_O_bonds": 0}, "structure_from_the_learned_potentials": {"cell_angstrom": [10.5, 10.5, 29.0], "elements": "O O O O O Si Si O Si Si Si Si O O O O O O Si O O O Si O Si Si O Si Si O O O O O O Si O O O O Si O O O O Si Si Si O O O Si Si Si O O O O O O O Si O O O Si O O Si Si O O Hf Hf O Hf Hf O Hf O O O O O Hf O O O O Hf O O Hf Hf Hf Hf Hf O Hf O O Hf Hf O O O O O O O O Hf O O Hf O Hf O O O O O Hf O O Hf O O O O O Hf O O O O Hf O Hf O O O Hf O O O O Ti O Lu O Lu Lu Lu O O O O O O Lu Lu O O Ti", "tags": "111000101010110100111100010011000101110011101011010100111101110001110000212121122211121111122121111122212111222222222221211111122122211121121222111111111111111111111", "positions_angstrom": [[7.644, 0.137, 10.258], [1.142, 8.006, 9.439], [7.193, 4.277, 15.262], [3.056, 2.138, 5.258], [9.836, 2.84, 7.551], [6.588, 8.017, 8.508], [8.287, 5.439, 15.087], [6.633, 6.939, 7.304], [2.721, 8.227, 9.236], [5.746, 5.693, 6.816], [5.668, 3.685, 11.247], [9.728, 3.36, 5.997], [9.886, 9.597, 10.358], [4.877, 10.457, 16.217], [7.892, 8.933, 8.353], [9.513, 1.863, 14.621], [4.562, 0.267, 6.426], [6.863, 2.815, 7.491], [5.156, 8.236, 11.109], [9.923, 2.025, 12.07], [5.514, 2.669, 12.459], [6.3, 7.562, 10.055], [1.737, 2.535, 6.092], [1.404, 1.349, 7.168], [3.181, 6.99, 6.671], [0.372, 6.568, 9.763], [0.522, 5.616, 8.5], [4.098, 9.515, 7.292], [0.324, 9.626, 11.682], [3.457, 7.91, 15.153], [2.936, 9.624, 8.444], [5.341, 8.984, 8.182], [10.031, 4.957, 6.122], [3.634, 8.239, 10.591], [1.696, 6.51, 6.27], [0.882, 1.856, 11.231], [5.332, 7.096, 12.26], [2.878, 6.446, 12.901], [3.284, 7.019, 8.306], [5.412, 4.876, 8.177], [3.631, 0.994, 16.344], [0.553, 1.876, 9.642], [6.98, 4.62, 11.354], [1.871, 3.975, 6.861], [0.418, 7.911, 15.464], [6.883, 3.196, 5.896], [1.354, 6.62, 12.342], [9.209, 1.114, 13.218], [3.531, 8.483, 6.17], [1.736, 2.955, 11.985], [0.426, 2.668, 5.136], [4.326, 5.807, 12.505], [5.512, 3.273, 8.291], [0.095, 1.511, 8.124], [9.392, 6.693, 10.326], [8.673, 6.195, 16.493], [1.395, 5.97, 10.876], [0.842, 8.199, 12.266], [6.562, 4.777, 5.767], [7.686, 0.72, 12.819], [5.655, 9.681, 11.61], [8.748, 10.01, 9.236], [9.449, 0.382, 8.026], [4.343, 6.039, 6.091], [8.344, 2.953, 5.289], [7.257, 10.055, 11.75], [5.54, 2.874, 9.834], [0.518, 1.31, 18.196], [0.892, 5.282, 6.962], [4.426, 1.811, 6.049], [4.299, 2.592, 7.472], [5.72, 2.302, 5.201], [7.302, 1.754, 23.434], [0.206, 2.791, 19.633], [2.049, 0.611, 23.853], [2.439, 5.573, 18.84], [3.801, 1.761, 23.433], [5.552, 9.095, 20.179], [0.29, 7.916, 19.748], [2.046, 5.865, 23.861], [0.298, 3.014, 21.854], [9.049, 8.304, 23.802], [0.34, 5.799, 13.247], [2.369, 6.56, 17.028], [6.811, 0.04, 16.483], [5.553, 0.611, 23.856], [0.534, 9.156, 18.136], [9.845, 3.698, 17.724], [2.22, 0.173, 16.111], [7.291, 2.679, 19.726], [7.957, 9.54, 15.313], [0.296, 5.54, 22.046], [3.796, 7.015, 23.431], [2.107, 8.683, 16.339], [9.049, 9.672, 22.324], [3.974, 2.584, 19.707], [8.776, 5.406, 18.55], [5.617, 4.111, 20.18], [8.456, 2.838, 16.17], [3.829, 2.279, 15.431], [9.046, 5.863, 23.864], [0.298, 1.757, 23.434], [5.55, 9.676, 22.328], [5.678, 1.569, 19.625], [5.548, 5.867, 23.86], [2.037, 9.57, 20.227], [9.022, 6.941, 19.876], [9.116, 9.356, 20.217], [7.301, 0.289, 22.036], [5.548, 3.053, 23.808], [9.049, 3.049, 23.816], [2.048, 9.678, 22.324], [2.045, 8.306, 23.797], [0.298, 8.266, 21.844], [7.299, 7.012, 23.433], [0.298, 0.293, 22.038], [9.048, 4.422, 22.341], [7.308, 3.012, 21.855], [5.545, 8.307, 23.803], [7.189, 3.971, 18.073], [3.799, 8.267, 21.845], [2.118, 1.646, 20.006], [3.604, 5.979, 15.418], [2.078, 7.04, 20.129], [9.056, 1.636, 19.969], [7.358, 8.219, 19.699], [6.887, 6.45, 18.772], [7.303, 8.261, 21.846], [3.798, 5.539, 22.048], [4.304, 6.503, 19.101], [3.802, 0.293, 22.04], [5.548, 4.427, 22.338], [2.05, 3.052, 23.808], [7.483, 9.359, 18.079], [9.035, 4.188, 20.179], [7.994, 1.424, 17.573], [0.297, 7.014, 23.43], [0.328, 6.108, 18.407], [3.741, 8.319, 19.754], [9.047, 0.606, 23.854], [1.99, 4.742, 15.163], [7.3, 5.539, 22.047], [2.046, 4.425, 22.337], [3.8, 3.014, 21.851], [7.957, 8.661, 12.222], [6.885, 1.782, 15.418], [1.773, 4.19, 20.124], [5.54, 5.175, 18.362], [4.771, 5.139, 13.911], [9.177, 8.392, 14.218], [10.027, 10.153, 13.08], [0.778, 3.759, 13.712], [7.788, 6.483, 11.63], [5.484, 3.071, 14.45], [8.152, 6.463, 13.861], [4.389, 4.782, 11.289], [3.806, 4.078, 18.372], [3.474, 1.36, 17.972], [9.615, 4.426, 15.037], [1.412, 0.296, 11.474], [0.426, 5.883, 16.202], [9.321, 0.049, 18.495], [5.1, 5.509, 16.644], [3.174, 9.171, 18.054], [1.998, 0.289, 18.676]]}, "structure_after_r2SCAN": {"cell_angstrom": [10.5, 10.5, 29.0], "elements": "O O O O O Si Si O Si Si Si Si O O O O O O Si O O O Si O Si Si O Si Si O O O O O O Si O O O O Si O O O O Si Si Si O O O Si Si Si O O O O O O O Si O O O Si O O Si Si O O Hf Hf O Hf Hf O Hf O O O O O Hf O O O O Hf O O Hf Hf Hf Hf Hf O Hf O O Hf Hf O O O O O O O O Hf O O Hf O Hf O O O O O Hf O O Hf O O O O O Hf O O O O Hf O Hf O O O Hf O O O O Ti O Lu O Lu Lu Lu O O O O O O Lu Lu O O Ti", "tags": "111000101010110100111100010011000101110011101011010100111101110001110000212121122211121111122121111122212111222222222221211111122122211121121222111111111111111111111", "positions_angstrom": [[7.586, 0.108, 10.236], [1.086, 8.029, 9.37], [6.872, 4.132, 15.238], [3.056, 2.138, 5.258], [9.836, 2.84, 7.551], [6.588, 8.017, 8.508], [7.948, 5.312, 15.062], [6.633, 6.939, 7.304], [2.674, 8.224, 9.215], [5.746, 5.693, 6.816], [5.571, 3.648, 11.253], [9.728, 3.36, 5.997], [9.837, 9.596, 10.381], [4.494, 10.337, 16.223], [7.892, 8.933, 8.353], [9.258, 1.751, 14.645], [4.562, 0.267, 6.426], [6.863, 2.815, 7.491], [5.071, 8.161, 11.099], [9.826, 1.954, 12.112], [5.379, 2.621, 12.45], [6.242, 7.517, 10.044], [1.737, 2.535, 6.092], [1.404, 1.349, 7.168], [3.181, 6.99, 6.671], [0.319, 6.599, 9.722], [0.522, 5.616, 8.5], [4.098, 9.515, 7.292], [0.231, 9.596, 11.734], [3.136, 7.776, 15.192], [2.936, 9.624, 8.444], [5.341, 8.984, 8.182], [10.031, 4.957, 6.122], [3.551, 8.194, 10.586], [1.696, 6.51, 6.27], [0.799, 1.81, 11.257], [5.184, 7.03, 12.265], [2.693, 6.348, 12.926], [3.284, 7.019, 8.306], [5.412, 4.876, 8.177], [3.221, 0.844, 16.311], [0.507, 1.835, 9.663], [6.897, 4.564, 11.362], [1.871, 3.975, 6.861], [0.08, 7.724, 15.439], [6.883, 3.196, 5.896], [1.195, 6.57, 12.311], [9.056, 1.028, 13.224], [3.531, 8.483, 6.17], [1.606, 2.958, 11.985], [0.426, 2.668, 5.136], [4.168, 5.746, 12.515], [5.512, 3.273, 8.291], [0.095, 1.511, 8.124], [9.326, 6.703, 10.255], [8.301, 6.011, 16.506], [1.342, 5.997, 10.826], [0.762, 8.165, 12.264], [6.562, 4.777, 5.767], [7.55, 0.652, 12.779], [5.562, 9.619, 11.574], [8.732, 10.014, 9.236], [9.449, 0.382, 8.026], [4.343, 6.039, 6.091], [8.344, 2.953, 5.289], [7.153, 9.997, 11.699], [5.5, 2.856, 9.827], [0.098, 1.116, 18.187], [0.892, 5.282, 6.962], [4.426, 1.811, 6.049], [4.299, 2.592, 7.472], [5.72, 2.302, 5.201], [6.852, 1.507, 23.418], [-0.234, 2.584, 19.623], [1.599, 0.363, 23.837], [2.024, 5.365, 18.834], [3.351, 1.514, 23.418], [5.112, 8.87, 20.171], [-0.131, 7.704, 19.731], [1.596, 5.617, 23.845], [-0.152, 2.767, 21.839], [8.599, 8.057, 23.787], [0.067, 5.74, 13.076], [2.002, 6.383, 17.028], [6.432, -0.11, 16.448], [5.103, 0.363, 23.841], [0.119, 8.949, 18.113], [9.438, 3.508, 17.702], [1.843, -0.014, 16.026], [6.855, 2.465, 19.706], [7.653, 9.425, 15.311], [-0.154, 5.292, 22.031], [3.346, 6.767, 23.415], [1.748, 8.516, 16.34], [8.599, 9.425, 22.308], [3.531, 2.379, 19.681], [8.348, 5.217, 18.543], [5.177, 3.891, 20.162], [8.117, 2.677, 16.145], [3.436, 2.129, 15.394], [8.596, 5.615, 23.848], [-0.152, 1.51, 23.418], [5.1, 9.428, 22.312], [5.237, 1.367, 19.575], [5.098, 5.619, 23.844], [1.574, 9.33, 20.218], [8.591, 6.744, 19.852], [8.681, 9.146, 20.196], [6.851, 0.042, 22.02], [5.098, 2.805, 23.792], [8.6, 2.802, 23.8], [1.598, 9.431, 22.309], [1.595, 8.058, 23.781], [-0.152, 8.018, 21.828], [6.849, 6.764, 23.417], [-0.152, 0.045, 22.022], [8.598, 4.174, 22.326], [6.858, 2.765, 21.839], [5.095, 8.059, 23.787], [6.766, 3.784, 18.074], [3.349, 8.019, 21.829], [1.691, 1.404, 20.029], [3.264, 5.844, 15.4], [1.652, 6.82, 20.119], [8.619, 1.424, 19.952], [6.922, 8.029, 19.673], [6.461, 6.263, 18.759], [6.853, 8.014, 21.831], [3.348, 5.291, 22.032], [3.88, 6.3, 19.095], [3.352, 0.045, 22.025], [5.099, 4.179, 22.323], [1.6, 2.804, 23.792], [7.044, 9.19, 18.059], [8.599, 3.974, 20.16], [7.6, 1.259, 17.537], [-0.153, 6.766, 23.414], [-0.08, 5.903, 18.407], [3.306, 8.104, 19.744], [8.597, 0.358, 23.838], [1.645, 4.654, 15.104], [6.851, 5.291, 22.031], [1.596, 4.178, 22.321], [3.35, 2.767, 21.836], [7.848, 8.595, 12.176], [6.549, 1.626, 15.367], [1.352, 3.956, 20.103], [5.127, 4.969, 18.363], [4.541, 5.056, 13.929], [8.892, 8.31, 14.212], [9.881, 10.075, 13.115], [0.471, 3.711, 13.634], [7.74, 6.412, 11.593], [5.143, 2.941, 14.45], [7.864, 6.379, 13.865], [4.29, 4.742, 11.284], [3.383, 3.879, 18.359], [2.999, 1.203, 17.936], [9.293, 4.335, 14.959], [1.323, 0.271, 11.567], [0.058, 5.727, 16.219], [8.894, -0.159, 18.475], [4.708, 5.288, 16.642], [2.766, 9.02, 18.062], [1.567, 0.094, 18.693]]}, "run_times": ["melt and quench of 2 cells with the learned potential PET-MAD, 64 runs (165 atoms): 2,186 to 5,502 s each on 4 vCPUs (AMD EPYC, Intel Xeon).", "r²SCAN relaxation, 128 runs (165 atoms): 105 to 862 s each on 16 vCPUs (AMD EPYC, Intel Xeon).", "HSE06 single point, 4 runs (165 atoms): 472 to 562 s each on 16 vCPUs (AMD EPYC)."]}